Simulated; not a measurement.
{"material": "amorphous SiO₂/largely crystalline HfO₂ with an oxide layer of 75% Nd and 25% Dy", "family": "dipole layers between amorphous silica and largely crystalline hafnia", "design": {"dopant": "Dy", "codopant": "Nd", "share": 75}, "added_cations_1e14_per_cm2": {"Dy": 1.81, "Nd": 5.44}, "method": "Learned potentials made this structure. NEP89 quenched the two films, and PET-MAD relaxed them, and then, with every mass set to 25 u, melted the middle of the stack at 5000 K, held it at 3200 K for 4.5 ps, cooled it to 1400 K in 9 ps and then to 100 K, and relaxed it. r²SCAN in our DFT code at 500 eV (PAW, Γ point, dipole correction) then relaxed it for up to 12 steps, towards 0.12 eV/Å. Atoms tagged 0 stayed where the potentials put them, and those tagged 2 moved as one body. The undoped stacks' and crystalline oxides' values were calculated beforehand in our DFT code, with the same PAW files. A threshold shift is the vacuum step of a blank, which is the same stack with a layer of HfO₂, less this stack's. The learned potential is poor for open 4f shells, so it melted Y in place of Dy, and only the DFT relaxation tells the two apart. There Dy is trivalent, with its 4f electrons held in the core, so their levels are left out of the gap. The learned potential is poor for open 4f shells, so it melted La in place of Nd, and only the DFT relaxation tells the two apart. There Nd is trivalent, with its 4f electrons held in the core, so their levels are left out of the gap.", "check_against_measurements": "This method missed its check: for six elements, differences between mean shifts were 0.32 V off, where 0.25 was allowed and predicting no change gives 0.44. That supports a large change's direction, and not its size. The other quantities are unchecked. Measured with Dy alone, in other stacks: about −0.25 V from a 1 nm cap, of which an unknown share reached the interface (Van Elshocht et al., Journal of Vacuum Science and Technology B 27, 209, 2009). No measured shift was compared for Nd.", "limits": "There is no silicon channel, gate metal or fixed charge, and the layer was put at the interface by hand. The potentials have no explicit long-range electrostatics. PET-MAD's energies favour large dipoles more than r²SCAN's do, so it probably exaggerates differences between layers. The slab's free faces can set its gap. The melt's height is fixed by an assumed volume for each oxide, which the added thickness mostly repeats.", "note": "This is one small glass. Its step scatters from glass to glass by 0.6 to 1.2 V, depending on the layer, so only the mean of many is a prediction. A state's shares are as our DFT code divides it among the atoms, and another division would give other shares.", "caution": "Some of these results are doubtful; see the notes after them.", "zero_of_the_shifts": "The blank only adds HfO₂ to HfO₂, which should shift nothing, yet its vacuum step lies 0.26 ± 0.05 V from that of the stack with no layer, for an unknown cause. So the zero of these shifts is unsure by about that much, and those from the blank were mostly more negative than the measured ones.", "threshold_shift_of_all_cells_V": {"mean": -0.584, "standard_error": 0.072, "cells": 128, "mean_from_the_stack_with_no_layer": -0.319}, "r2SCAN": {"vacuum_step_hafnia_less_silica_eV": -0.933, "slab_gap_eV": 3.773, "highest_filled_state_shares": {"Si": 0.01, "O": 0.93, "Hf": 0.03, "Nd": 0.03, "Dy": 0.0}, "lowest_empty_state_shares": {"Si": 0.0, "O": 0.4, "Hf": 0.6, "Nd": 0.0, "Dy": 0.0}, "threshold_shift_V": -0.595, "largest_force_left_eV_per_angstrom": 0.109, "dopants": {"Dy": {"effective_coordination_number": 5.21, "oxygen_bond_angstrom": 2.26, "share_of_its_oxygens_on_Si": 0.44, "share_of_its_oxygens_on_Hf": 0.56}, "Nd": {"effective_coordination_number": 4.99, "oxygen_bond_angstrom": 2.355, "share_of_its_oxygens_on_Si": 0.3, "share_of_its_oxygens_on_Hf": 0.67}}, "Si_O_Si_bridges": 43, "oxygens_on_one_Si": 10, "O_O_bonds": 0}, "structure_from_the_learned_potentials": {"cell_angstrom": [10.5, 10.5, 29.0], "elements": "Si O O O O O O O O O Si O Si O O Si Si Si O O O O Si O O O O O Si O O Si O O O Si Si O O O O O O O O Si O Si O O Si Si Si O Si Si Si Si O O Si O O Si O O O Si O O Si O O O Hf Hf Hf O O Hf Hf O O O O Hf O O O Hf O O Hf O O O Hf O O Hf Hf Hf O Hf O O O O Hf O Hf O O O Hf Hf O O O O Hf O Hf O Hf O O O O Hf O O O O O O O Hf O O O O Hf Hf O O O Nd O Nd Nd Dy O O Dy O O O Nd O O Nd Nd O", "tags": "10111111100010110000100100100100111111000100100010111111100011001100011121121111111122221112121212122121122122222111212221212212122211211121122211111111111111111111", "positions_angstrom": [[6.364, 4.251, 12.24], [1.604, 3.578, 8.469], [8.951, 2.243, 11.973], [0.742, 2.57, 10.709], [7.326, 4.944, 11.122], [8.032, 9.679, 9.683], [6.767, 0.419, 11.676], [3.747, 6.59, 10.339], [5.498, 9.134, 10.368], [5.848, 6.997, 8.832], [1.526, 3.075, 6.936], [8.261, 9.441, 5.204], [8.565, 2.62, 13.472], [1.726, 1.472, 6.87], [9.243, 6.419, 12.049], [8.54, 7.594, 12.996], [8.939, 3.014, 5.851], [4.393, 4.19, 6.878], [9.164, 0.213, 7.328], [5.529, 4.785, 5.819], [4.394, 0.948, 10.577], [5.599, 0.946, 6.033], [9.341, 0.075, 5.71], [9.549, 8.697, 13.517], [7.541, 5.536, 7.389], [2.897, 3.779, 6.272], [4.757, 1.216, 13.245], [0.413, 10.182, 5.448], [8.28, 0.438, 8.648], [2.111, 7.177, 12.208], [4.138, 5.215, 8.11], [7.196, 8.347, 5.837], [1.757, 4.994, 10.649], [7.425, 8.287, 11.937], [9.156, 1.494, 9.51], [9.976, 1.529, 10.923], [2.19, 8.524, 8.788], [4.005, 7.703, 18.166], [1.435, 9.415, 7.688], [3.192, 10.084, 5.8], [8.231, 4.339, 5.147], [9.809, 4.636, 9.988], [5.116, 2.912, 7.573], [6.744, 0.899, 8.363], [8.382, 6.755, 9.569], [7.1, 5.345, 5.829], [7.702, 2.66, 6.874], [7.386, 6.855, 8.333], [2.896, 9.496, 9.928], [7.171, 6.848, 5.149], [0.81, 3.957, 9.883], [4.307, 6.619, 8.818], [5.446, 1.386, 11.805], [7.336, 3.728, 13.486], [4.394, 10.1, 9.652], [8.736, 5.652, 10.711], [7.02, 9.485, 10.94], [1.708, 10.411, 6.432], [7.702, 8.119, 7.366], [9.097, 1.572, 5.059], [0.595, 2.796, 14.864], [2.013, 3.487, 14.628], [4.488, 10.1, 8.029], [6.295, 1.896, 7.171], [1.324, 7.433, 9.61], [0.143, 0.208, 11.473], [5.653, 8.899, 5.854], [4.717, 10.113, 6.42], [10.487, 3.394, 6.362], [5.818, 2.919, 11.493], [2.114, 6.554, 10.777], [3.382, 7.7, 8.029], [4.774, 6.001, 23.941], [8.975, 5.996, 19.705], [5.247, 6.006, 18.344], [6.213, 9.504, 22.414], [0.318, 9.618, 18.284], [6.513, 0.757, 18.07], [3.498, 6.599, 14.878], [0.307, 2.394, 18.292], [2.678, 7.722, 19.825], [5.669, 8.82, 14.119], [3.81, 9.469, 20.009], [6.514, 2.62, 20.187], [2.332, 6.003, 23.89], [0.962, 2.503, 22.409], [10.025, 9.503, 23.941], [5.098, 0.754, 22.123], [5.012, 9.401, 16.462], [5.274, 2.469, 18.24], [9.175, 3.048, 19.276], [10.347, 7.753, 22.126], [5.236, 9.567, 18.485], [5.099, 7.752, 22.128], [6.418, 5.996, 20.177], [10.348, 4.254, 22.125], [6.509, 8.024, 15.672], [2.332, 2.504, 23.882], [5.226, 5.113, 12.964], [8.878, 4.252, 23.518], [6.216, 2.503, 22.419], [7.726, 4.27, 19.829], [10.025, 6.003, 23.941], [7.724, 7.704, 19.796], [3.833, 2.614, 19.876], [5.098, 4.252, 22.127], [2.374, 0.751, 21.927], [1.263, 6.031, 20.322], [0.964, 6.004, 22.415], [2.332, 9.507, 23.888], [3.626, 4.251, 23.515], [7.583, 2.506, 23.897], [7.626, 4.249, 21.934], [6.724, 4.288, 18.101], [2.692, 4.279, 19.788], [0.11, 6.001, 18.518], [7.626, 0.758, 21.934], [4.098, 0.769, 18.266], [7.625, 7.753, 21.933], [4.773, 9.502, 23.938], [3.626, 0.751, 23.512], [5.345, 2.5, 16.187], [6.212, 6.002, 22.417], [4.059, 4.354, 17.945], [3.627, 7.751, 23.516], [7.583, 9.506, 23.888], [6.534, 9.387, 20.23], [2.376, 4.255, 21.928], [1.273, 9.52, 20.204], [8.878, 7.752, 23.517], [10.026, 2.502, 23.938], [10.347, 0.752, 22.123], [1.294, 7.639, 18.254], [6.618, 7.788, 18.11], [4.774, 2.5, 23.941], [1.281, 2.462, 20.234], [1.586, 0.776, 18.234], [2.778, 0.8, 19.846], [7.583, 6.004, 23.89], [1.239, 4.34, 18.326], [9.185, 8.874, 19.225], [2.376, 7.753, 21.932], [0.963, 9.503, 22.413], [8.879, 0.752, 23.517], [7.756, 6.897, 14.292], [3.794, 5.972, 19.959], [8.064, 1.42, 14.424], [2.139, 0.432, 12.602], [7.684, 9.578, 15.854], [2.753, 8.447, 15.915], [7.94, 4.817, 15.846], [9.58, 10.199, 14.996], [0.071, 2.837, 16.392], [2.831, 9.351, 13.851], [5.992, 0.573, 15.154], [5.894, 6.047, 16.291], [0.6, 1.272, 14.274], [0.548, 9.302, 16.348], [4.306, 7.461, 12.842], [9.462, 5.872, 16.936], [9.625, 0.727, 17.953], [8.093, 0.745, 19.646], [4.02, 4.415, 15.181], [9.755, 3.527, 14.149]]}, "structure_after_r2SCAN": {"cell_angstrom": [10.5, 10.5, 29.0], "elements": "Si O O O O O O O O O Si O Si O O Si Si Si O O O O Si O O O O O Si O O Si O O O Si Si O O O O O O O O Si O Si O O Si Si Si O Si Si Si Si O O Si O O Si O O O Si O O Si O O O Hf Hf Hf O O Hf Hf O O O O Hf O O O Hf O O Hf O O O Hf O O Hf Hf Hf O Hf O O O O Hf O Hf O O O Hf Hf O O O O Hf O Hf O Hf O O O O Hf O O O O O O O Hf O O O O Hf Hf O O O Nd O Nd Nd Dy O O Dy O O O Nd O O Nd Nd O", "tags": "10111111100010110000100100100100111111000100100010111111100011001100011121121111111122221112121212122121122122222111212221212212122211211121122211111111111111111111", "positions_angstrom": [[6.506, 4.259, 12.119], [1.604, 3.578, 8.469], [9.051, 2.14, 11.871], [0.827, 2.555, 10.685], [7.382, 5.003, 10.976], [8.061, 9.66, 9.632], [6.871, 0.372, 11.656], [3.736, 6.594, 10.333], [5.547, 9.105, 10.363], [5.848, 6.997, 8.832], [1.526, 3.075, 6.936], [8.261, 9.441, 5.204], [8.826, 2.728, 13.324], [1.726, 1.472, 6.87], [9.444, 6.366, 11.882], [8.784, 7.585, 12.785], [8.939, 3.014, 5.851], [4.393, 4.19, 6.878], [9.164, 0.213, 7.328], [5.529, 4.785, 5.819], [4.475, 0.924, 10.603], [5.599, 0.946, 6.033], [9.341, 0.075, 5.71], [9.778, 8.719, 13.235], [7.541, 5.536, 7.389], [2.897, 3.779, 6.272], [4.954, 1.318, 13.235], [0.413, 10.182, 5.448], [8.28, 0.438, 8.648], [2.091, 7.134, 12.221], [4.138, 5.215, 8.11], [7.196, 8.347, 5.837], [1.752, 4.995, 10.63], [7.6, 8.209, 11.781], [9.212, 1.484, 9.455], [10.096, 1.465, 10.825], [2.195, 8.538, 8.799], [4.375, 7.898, 17.799], [1.435, 9.415, 7.688], [3.192, 10.084, 5.8], [8.231, 4.339, 5.147], [9.827, 4.574, 9.862], [5.116, 2.912, 7.573], [6.744, 0.899, 8.363], [8.477, 6.775, 9.478], [7.1, 5.345, 5.829], [7.702, 2.66, 6.874], [7.386, 6.855, 8.333], [2.938, 9.51, 9.934], [7.171, 6.848, 5.149], [0.835, 3.945, 9.866], [4.303, 6.62, 8.815], [5.597, 1.393, 11.782], [7.578, 3.817, 13.313], [4.45, 10.08, 9.653], [8.822, 5.642, 10.58], [7.087, 9.441, 10.909], [1.708, 10.411, 6.432], [7.702, 8.119, 7.366], [9.097, 1.572, 5.059], [0.932, 2.934, 14.475], [2.352, 3.588, 14.189], [4.488, 10.1, 8.029], [6.295, 1.896, 7.171], [1.328, 7.447, 9.61], [0.326, 0.148, 11.286], [5.653, 8.899, 5.854], [4.717, 10.113, 6.42], [10.487, 3.394, 6.362], [6.0, 2.901, 11.384], [2.087, 6.554, 10.787], [3.386, 7.712, 8.034], [5.21, 6.194, 23.532], [9.385, 6.205, 19.288], [5.625, 6.206, 18.007], [6.649, 9.697, 22.005], [0.686, 9.819, 17.91], [6.898, 0.947, 17.571], [3.664, 6.705, 14.755], [0.696, 2.564, 17.913], [3.047, 7.906, 19.424], [5.842, 8.743, 13.757], [4.196, 9.657, 19.625], [6.933, 2.799, 19.768], [2.769, 6.196, 23.48], [1.399, 2.696, 22.0], [10.461, 9.696, 23.532], [5.534, 0.947, 21.714], [5.296, 9.596, 16.112], [5.678, 2.706, 17.942], [9.565, 3.198, 18.918], [10.783, 7.946, 21.717], [5.602, 9.741, 18.126], [5.536, 7.945, 21.718], [6.836, 6.189, 19.805], [10.785, 4.447, 21.716], [6.742, 8.138, 15.304], [2.769, 2.696, 23.473], [5.364, 5.103, 12.861], [9.315, 4.444, 23.109], [6.652, 2.696, 22.01], [8.178, 4.478, 19.44], [10.461, 6.195, 23.531], [8.127, 7.901, 19.403], [4.238, 2.815, 19.536], [5.535, 4.444, 21.717], [2.81, 0.943, 21.518], [1.666, 6.22, 19.905], [1.4, 6.197, 22.006], [2.769, 9.699, 23.478], [4.062, 4.443, 23.106], [8.02, 2.698, 23.488], [8.063, 4.441, 21.525], [7.127, 4.504, 17.745], [3.08, 4.476, 19.387], [0.506, 6.174, 18.063], [8.062, 0.951, 21.525], [4.522, 0.989, 17.919], [8.062, 7.945, 21.524], [5.21, 9.695, 23.529], [4.063, 0.944, 23.103], [5.769, 2.828, 15.893], [6.649, 6.194, 22.007], [4.425, 4.529, 17.615], [4.064, 7.944, 23.107], [8.019, 9.699, 23.478], [6.939, 9.608, 19.82], [2.812, 4.447, 21.519], [1.671, 9.695, 19.809], [9.314, 7.945, 23.108], [10.463, 2.694, 23.529], [10.783, 0.945, 21.714], [1.67, 7.832, 17.83], [6.973, 7.952, 17.748], [5.21, 2.693, 23.532], [1.7, 2.653, 19.832], [1.987, 0.947, 17.836], [3.177, 0.998, 19.452], [8.02, 6.197, 23.48], [1.628, 4.516, 17.92], [9.54, 9.12, 18.855], [2.812, 7.945, 21.523], [1.4, 9.696, 22.004], [9.315, 0.945, 23.108], [8.04, 6.909, 14.099], [4.196, 6.168, 19.594], [8.397, 1.613, 14.392], [2.358, 0.513, 12.308], [7.956, 9.671, 15.466], [3.079, 8.65, 15.619], [8.148, 4.975, 15.521], [9.867, 10.278, 14.639], [0.5, 2.96, 16.023], [3.072, 9.378, 13.496], [6.349, 0.822, 15.084], [6.164, 6.179, 15.967], [0.878, 1.401, 13.896], [0.88, 9.49, 15.975], [4.326, 7.434, 12.684], [9.821, 5.935, 16.563], [10.005, 0.918, 17.606], [8.426, 0.941, 19.203], [4.249, 4.53, 14.984], [10.059, 3.674, 13.825]]}, "notes_on_the_results": {"known_limit": "Where our DFT code holds a lanthanide's 4f shell in the core, it uses pslibrary's PAW files with an added f projector. That projector was set by agreement with VASP, so a repeat in VASP isn't wholly independent. "}, "run_times": ["melt and quench of 2 cells with the learned potential PET-MAD, 64 runs (164 atoms): 2,217 to 6,336 s each on 4 vCPUs (AMD EPYC, Intel Xeon).", "r²SCAN relaxation in our DFT code, 128 runs (164 atoms): 153 to 1,060 s each on 16 vCPUs (AMD EPYC, Intel Xeon).", "HSE06 single point in our DFT code, 4 runs (164 atoms): 430 to 1,171 s each on 16 vCPUs (AMD EPYC, Intel Xeon)."]}